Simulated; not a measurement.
{"formula": "Rh(SH)S", "space_group": "R3m", "property": "relaxed structure and formation energy", "method": {"name": "r²SCAN+rVV10", "program": "dft", "known_error": "On layered crystals in our tests, it missed measured formation enthalpies by 0.08 eV per atom and volumes by 1.9% on average. Its competing phases and elements may have used any of our builds. Put on one zero, their energies agreed within 0.13 meV per atom in nine of ten, but about one magnetic run in fifty ended in another state."}, "notes": ["A learned potential took the relaxation's first steps, and DFT finished it. No distortion of lower symmetry was looked for, except any that an order of spins or orbitals brings, so the crystal may be unstable against one.", "The hull is built from a list of measured and predicted phases of these elements, in the same method. Most of those were relaxed by a learned potential and then loosely by DFT, which in a few left the potential's cell as it was.", "In our tests the cohesive energies of 22 transition metals missed by 0.4 eV per atom on average, and a compound carries its elements' errors in proportion.", "The formation energy leaves out zero-point energy, which matters with so much hydrogen.", "A label such as S1 counts that element's sites, in the structure's order.", "The formation energy is relative to fcc Rh, H₂ molecules and orthorhombic S₈.", "Our list of phases has no other structure of this formula, so none was compared.", "The gap in r²SCAN+rVV10 is typically 20 to 30% too narrow, by our tests."], "values": {"formation_energy_eV_per_atom": -0.414, "energy_above_hull_meV_per_atom": 56, "cohesive_energy_eV_per_atom": 3.99, "band_gap_eV": 1.25, "gap_is_direct": false, "least_direct_gap_eV": 1.45, "density_g_per_cm3": 4.34, "volume_Å3_per_atom": 16.09, "magnetic_order": "none", "dimensions_of_bonding": 2, "is_polar": true, "nearest_neighbours_Å": {"H–S": 1.4, "Rh–S": 2.34}, "neighbours": {"Rh": "6 S (3 at 2.34 and 3 at 2.40 Å) [RhS₆ octahedron, angles 82 to 100°]", "H": "1 S at 1.40 Å, facing 1 S at 2.09 Å (S–H···S 180°)", "S1": "1 H at 1.40 Å and 3 Rh at 2.34 Å", "S2": "1 H at 2.09 Å (bonded to another atom) and 3 Rh at 2.40 Å"}, "shortest_distances_of_other_pairs_Å": {"Rh–Rh": 3.58}, "lowest_mixture_of_other_formulas": [{"formula": "Rh2S3", "space_group": "Pbcn", "share_of_atoms": 0.625, "formation_energy_eV_per_atom": -0.647, "structure_is_from": "the Materials Project"}, {"formula": "H2S", "space_group": "Pbcm", "share_of_atoms": 0.375, "formation_energy_eV_per_atom": -0.175, "structure_is_from": "the Materials Project"}], "energy_above_that_mixture_meV_per_atom": 56}, "structure": {"cell": {"a": 3.575, "c": 17.444}, "sites": [["Rh", "3a", 0, 0, 0], ["H", "3a", 0, 0, 0.4769], ["S", "3a", 0, 0, 0.3964], ["S", "3a", 0, 0, 0.597]], "relaxed_in": "r²SCAN+rVV10", "before_relaxation": {"source": "a calculated one from the Alexandria database", "space_group": "R3m", "cell": {"a": 3.626, "c": 17.437}, "sites": [["Rh", "3a", 0, 0, 0], ["H", "3a", 0, 0, 0.4765], ["S", "3a", 0, 0, 0.3954], ["S", "3a", 0, 0, 0.5978]]}}, "notes_on_the_results": {"notes": ["Through its 6 S, Rh shares edges with 6 Rh.", "The strongest bonds, judged by their lengths, form layers, and the shortest contact between those is H–S at 2.09 Å. Between atoms other than H it is S–S at 3.50 Å.", "No moments survive from a start with parallel spins.", "The band gap is indirect, from a point near k = (0, 0.15, 1.31) to a point near k = (0, 0.28, 0.9). The least direct gap lies at a point near k = (0, 0.24, 0.95). Here k is in the reciprocal axes of the conventional cell."]}, "run_times": {"relaxation_and_ground_state": ["The learned potential PET-MAD, first guess at the structure, which DFT may not use (4 atoms): 15 s on 4 vCPUs (AMD EPYC).", "r²SCAN+rVV10 single point (4 atoms, 196 k-points, spin-polarised): 9 s on 4 vCPUs (Intel Xeon).", "r²SCAN+rVV10 relaxation, 2 runs (4 atoms): 11 s (196 k-points, 7 steps) and 13 s (784 k-points, 3 steps) on 4 vCPUs (Intel Xeon).", "r²SCAN+rVV10 single point with band energies, 3 runs (4 atoms, 196 k-points): from 6 s (bands at 11 k-points) to 9 s (bands at 100 k-points) on 4 vCPUs (Intel Xeon), summing to 22 s.", "Together these used 4.7 vCPU-minutes."]}}